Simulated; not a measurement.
{"formula": "Hf2Ir3Pt3", "space_group": "Pmmm", "property": "plasma frequency and Fermi velocity", "method": {"name": "r²SCAN", "program": "The DFT code and BoltzTraP2 26.3.1", "known_error": "In our tests on 28 metals, its plasma frequencies missed the measured ones by 13% in the median and were mostly too high, most of all in the magnets Fe and FeSn, at 1.7 and 2.6 times the measured."}, "notes": ["BoltzTraP2 interpolated the bands from 715 irreducible k-points. The sums over the Fermi surface are at 300 K, without spin–orbit coupling. The plasma frequency is Drude's, unscreened. All electrons are taken to have one mean free path λ, which isn't calculated. Correlations that make electrons heavier are left out."], "values": {"plasma_frequency_eV": 4.86, "rms_fermi_velocity_1e5_m_per_s": 5.34, "resistivity_times_mean_free_path_1e-16_ohm_m2": 12.0, "lowest_plasma_frequency_eV": 4.29, "highest_plasma_frequency_eV": 5.31, "resistivity_times_mean_free_path_along_best_axis_1e-16_ohm_m2": 10.0, "resistivity_times_mean_free_path_along_worst_axis_1e-16_ohm_m2": 15.8}, "structure": {"cell": {"a": 3.967, "b": 4.016, "c": 7.845}, "sites": [["Hf", "2q", 0, 0, 0.2465], ["Ir", "1b", 0.5, 0, 0], ["Ir", "1d", 0.5, 0, 0.5], ["Ir", "1e", 0, 0.5, 0], ["Pt", "1g", 0, 0.5, 0.5], ["Pt", "2t", 0.5, 0.5, 0.2482]], "relaxed_in": "r²SCAN", "starting_structure": "a calculated one from the Alexandria database"}, "ground_state": {"method": "r²SCAN", "program": "dft", "energy_above_hull_meV_per_atom": 17, "magnetic_order": "none"}, "notes_on_the_results": {"notes": ["The plasma frequency is 5.31 eV along b, 4.91 along a and 4.29 along c, with a root mean square of 4.86. On their own k-mesh, these sums have 0.49 states per eV and atom at the Fermi level.", "The resistivity times λ is 10.0 × 10⁻¹⁶ Ω m² along b, 11.7 along a and 15.8 along c, with a harmonic mean of 12.0."]}, "run_times": {"this_property": ["r²SCAN single point with band energies (8 atoms, 392 k-points, bands at 117 k-points): 23 s on 4 vCPUs (AMD EPYC).", "r²SCAN single point with band energies, 4 runs (8 atoms, 392 k-points): from 10 s (bands at 276 k-points) to 18 s (bands at 320 k-points) on 16 vCPUs (AMD EPYC), summing to 59 s.", "BoltzTraP2, band interpolation and Boltzmann transport, 3 runs (8 atoms): from 8 s (9 bands, 117 irreducible k-points) to 13 s (9 bands, 715 irreducible k-points) on 4 vCPUs (AMD EPYC), summing to 29 s.", "Together these used 19 vCPU-minutes."]}}